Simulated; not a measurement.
{"formula": "In2Se3", "space_group": "Imm2", "property": "point defect", "of": {"defect": "Sn on In's site"}, "method": {"name": "r²SCAN+rVV10 supercell at one k-point, searched from several starting structures in PBEsol, corrected for its size, and set against HSE06's band edges", "program": "VASP 6.6.1, with our DFT code for the band edges and the permittivity, and pydefect 0.10.1 for the correction"}, "notes": ["Charges from +1 to −1 were calculated, in a supercell of 50 atoms whose images lie 12.3 Å apart. There, at one mean-value k-point, away from Γ, VASP relaxed twelve defect structures with PBEsol, and then, with r²SCAN+rVV10, the best at each charge that the defect held. A relaxation stops, often at its first step in the second functional, once it is predicted to gain under 4 meV more in the first or 8 meV in the second, and that gain is counted. One that runs out of steps may have up to 50 meV left. The size correction (after Kumagai and Oba) uses a static permittivity of 9.5 to 16.2 by axis.", "Only the nearest neighbours are listed, so longer bonds may be left out."], "caution": "Some of these results are doubtful; see the notes after them.", "values": {"host_band_gap_eV": 1.13, "stable_charges": [1, 0], "further_charges_may_be_stable": true, "transition_levels": [{"charges": "+1/0", "above_valence_band_eV": null, "below_conduction_band_eV": null}], "formation_energy_with_fermi_level_at_valence_band_top_eV": {"+1": -0.09, "0": null, "-1": 2.13}, "formation_energy_with_fermi_level_in_mid_gap_eV": 0.48, "growth_for_these_energies": {"favours_the_defect": "most", "chemical_potentials_from_elements_at_0_K_eV": {"Sn": -0.58, "In": -1.09}, "in_equilibrium_with": ["solid SnSe₂ from the Materials Project", "solid SnSe from the Materials Project"]}, "unpaired_electrons": {"+1": 0, "0": 1}}, "structure": {"cell": {"a": 4.084, "b": 12.31, "c": 5.777}, "sites": [["In", "4d", 0, 0.1584, 0], ["Se", "2a", 0, 0, 0.2767], ["Se", "4d", 0, 0.3473, 0.2102]], "relaxed_in": "r²SCAN+rVV10", "starting_structure": "a guess, made by putting other elements into another crystal's structure, and relaxing or resizing it with learned potentials"}, "ground_state": {"method": "r²SCAN+rVV10", "program": "our DFT code", "energy_above_hull_meV_per_atom": 14, "magnetic_order": "none"}, "notes_on_the_results": {"notes": ["Aligned by the mean electrostatic potential, HSE06's valence-band top lies 0.32 eV below r²SCAN+rVV10's, and its conduction-band bottom 0.19 eV above r²SCAN+rVV10's, whose gap is 0.62 eV with the supercell's settings. Unless it is said below, a deep level stays put while those edges move, so its depth changes by that edge's shift.", "It isn't known whether the defect can turn negative.", "At a charge of +1, it has 4 Se at 2.48 to 2.60 Å, where In had 4 Se at 2.52 to 2.64 Å. At a charge of 0 the defect has the localised electron. 26% of its orbital is on one Sn, with 57% in all on four Se nearby. The Sn's 4 bonds to Se, of 2.48 to 2.60 Å, lengthen by between 0.12 and 0.20 Å.", "At a charge of −1 it or the atoms near it can rearrange, but the best such structure that was found misses being stable by 0.13 eV where it comes nearest: it has 4 Se at 2.67 to 3.14 Å, where In had 4 Se at 2.52 to 2.64 Å, and lies 1.0 Å off the site, and one Se atom has moved 0.7 Å off its site.", "The following capture's numbers are only for information, and aren't settled, since the energy of one of its two charges isn't. At a charge of 0 the defect can capture a hole from the valence-band top, which frees 0.95 eV. The atoms then move, by 5.2 amu^½ Å in mass-weighted distance, and give 0.49 eV to phonons, so the emission peaks at 0.46 eV. Of that relaxation, 0.08 eV is the correction for the cell's size, mostly for the ions' polarisation beyond it. The motion and its forces are only those within the cell. By the forces that set off that motion, the phonons' mean energy is 18 meV, and so the Huang–Rhys factor is 27. That makes the band 0.22 eV wide at half its height in the cold, and 0.38 eV at 300 K. The two states' parabolas cross 0.11 eV up, which is the classical barrier to capture without light. Any error in HSE06's gap passes into these energies.", "At a charge of 0 the electron is loosely trapped. In our tests such ones came out up to 1.1 eV deeper than in HSE06, so that charge's energy and levels aren't settled.", "These numbers aren't settled, and are only for information. With the Fermi level at the valence-band top, the formation energy came out at 0.86 eV at a charge of 0. A localised carrier's energy is from an orbital of the distorted cell without it, and moves with its band edge from r²SCAN to HSE06. Counted from the valence-band top, the runs put the level (+1/0) at 0.95 eV.", "With the Fermi level less than 0.09 eV above the valence-band top its energy is below zero, so it would form until it had pushed the Fermi level back.", "The remaining notes are on the crystal's structure and ground state.", "The crystal lies 14 meV per atom above another structure of this formula, one built by analogy with a form of In₂S₃, in space group I4_1/amd.", "Another structure of this formula, a measured one (COD 2106380) in space group P6_1, lies 10 meV per atom below the crystal.", "At its size, the gap in r²SCAN+rVV10 is typically 20 to 40% too narrow, by our tests, and can be under half the real one."], "on_the_method": {"known_error": "Twenty donors' levels were 0.15 eV from measured ones on average, but the seven deeper than 0.1 eV were 0.4 off and the worst 1.4; formation energies were 0.5 eV off for Schottky and Frenkel pairs, nearly all in halides, and a like calculation of neutral oxygen vacancies was 0.8 eV off."}}, "run_times": {"this_property": ["Our DFT code, r²SCAN single point, 2 runs (5 atoms): 4 s (64 k-points) and 12 s (243 k-points) on 4 vCPUs.", "Our DFT code, r²SCAN single point with band energies, 2 runs (5 atoms, 144 k-points): 8 s (bands at 8 k-points) and 21 s (bands at 163 k-points) on 4 vCPUs.", "Our DFT code, HSE06 single point with band energies (5 atoms, 135 k-points, bands at 1 k-point): 65 s on 16 vCPUs (Intel Xeon).", "Our DFT code, r²SCAN single point with band energies (5 atoms, 135 k-points, bands at 4 k-points): 9 s on 4 vCPUs (Intel Xeon).", "Our DFT code, r²SCAN DFPT Γ-point phonons, permittivity and Born charges with their ground state (5 atoms, 243 k-points, further k-points of its own for the field's response): 67 s on 16 vCPUs (Intel Xeon).", "pydefect, finite-size charge corrections, 17 runs: 2 to 4 s each on 4 vCPUs, summing to 47 s.", "Its runs, timed or not, include those on the perfect crystal, and any on an element, but not those behind its hull of competing phases."]}}